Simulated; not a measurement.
{"conductor": "MoSi2 (C11b)", "space_group": "I4/mmm (139)", "shape": "a free-standing (110) film", "atoms_in_the_bare_cut's_repeat": "Mo13Si26", "cover_on_the_upper_face": "N", "nominal_thickness_nm_at_r²SCAN's_lattice": 2.94, "series": ["The (110) films of MoSi2 (C11b), with N on the upper face", "Covers on the 2.94 nm (110) film of MoSi2 (C11b)"], "about": "The ballistic conductance counts the channels that are open along the current, with the atoms at rest. It's the most that this perfect periodic structure could pass, with ideal contacts, and isn't a resistivity: a real line conducts far less once it's longer than a mean free path, and roughness can scatter its surface's states most.", "method": "Plane-wave PAW DFT in VASP, in r²SCAN, PBEsol and RPBE, at 450 eV, with the datasets N, Si and Mo_pv, about 13 Å of vacuum and no dipole correction. The structure is r²SCAN's, and in PBEsol and RPBE it's scaled evenly to that method's own bulk volume, without being relaxed again. The self-consistent run, which gives the work function, has a Gaussian smearing of 0.06 eV, and k-points that span 60 Å or more. In its fixed potential we took the bands and their slopes at 1328 k-points in r²SCAN, on a mesh that is 2 times as fine near the Fermi level. Our own script then continued each level linearly across its cell of that mesh, found the chemical potential at 300 K, and averaged the number of open channels over the electrons' energies. The bulk's values are calculated likewise, along the same direction. The nominal thickness is that of a layer that holds the conductor's atoms at the bulk's mean volume for an atom. The adsorption energy is over the bare film and half of a molecule of N2, at 0 K and with no zero-point energy, so a negative one binds. 1 fΩ m² is 10⁻¹⁵ Ω m², and one quantum is 77.5 µS.", "structure_found_by": "It's a flat cut through the crystal. It keeps r²SCAN's bulk lattice along its plane, in the shortest repeat. PBEsol relaxed all its atoms, both as cut and from a shaken start with no symmetry. The shaken one ended no lower, to within 11 meV, so r²SCAN then relaxed the other. Longer repeats and other packings weren't searched, so it needn't be the lowest form, and a real film might reconstruct or break up. One N atom in each repeat was then set on the upper face at 6 places in turn, and the whole film was shaken and relaxed in PBEsol. Those ended up to 1.50 eV apart, and r²SCAN relaxed the lowest, in any symmetry that it nearly had and that cost it no energy. It did the same for the next that was over 0.02 eV higher, and this is the lower of the two. Other coverages, other orders and starts beneath the face weren't tried. The cover has one atom in each repeat of the bare film, or 5.6 per nm². It's perfectly ordered, so it changes the bands but scatters nothing. Its atoms lie 4.5 Å apart, in rows that are 3.9 Å apart and run at 60° to [1-1-1] and 60° to [1-10]. r²SCAN's relaxation has 0.1 eV of smearing, and k-points that span 40 Å or more. With those it also tried a start with parallel moments and one with mixed signs. No moment of 0.1 μB stayed that lowers the cell by 3 meV, so the final runs start with no spin.", "tests": "Our sums gave free electrons' exact conductance within 1% in one, two and three dimensions, but they can miscount at a node or a small gap, usually upwards, unless the mesh there is very fine. Several metals' bulk conductances are within about 1% of those that a second code, our DFT code, gave by another method, and CoSi's and CuAl2's within 3%. A finer mesh moved most tested bulks' by at most about 1%. In seven films, of Cu, Ru, Mo, NiAl, MoP, CoSi and NbAs, a cutoff of 600 eV, 5 Å more vacuum, denser k-points or a finer mesh for the bands moved r²SCAN's conductance by at most 1.1%, its excess energy by 0.4% and its work function by 0.03 eV (0.7%). ", "lab_check": "The conductance hasn't been checked against measurements. The work functions missed our check, on 24 clean faces of ten elements, in films of 1.5 nm or more, against Derry, Kern and Worth's recommended values (as arXiv:1902.07811 quotes them). On average r²SCAN's were 0.28 eV (5.9%) off, PBEsol's 0.20 eV (4.2%) and RPBE's 0.41 eV (8.7%), mostly too low, where our mark was 5%. Their changes between faces were 38 to 43% off, against a mark of 35%, though about 89% had the right sign.", "results": {"r²SCAN": {"ballistic_conductance_along": {"[1-1-1]": {"in_quanta_of_2e2_over_h_per_nm_of_width": 6.71, "per_area_of_the_cross_section_per_fOhm_m2": 0.177, "the_bulk's_per_fOhm_m2": 0.135, "over_the_bulk's": 1.31, "over_the_bare_film's": 0.831, "quanta_with_the_chemical_potential_shifted_by_eV": {"-0.2": 5.2, "-0.1": 5.32, "+0.1": 7.74, "+0.2": 7.74}, "conductivity_over_the_bulk's_if_all_states_had_one_lifetime": 0.875}, "[1-10]": {"in_quanta_of_2e2_over_h_per_nm_of_width": 5.88, "per_area_of_the_cross_section_per_fOhm_m2": 0.155, "the_bulk's_per_fOhm_m2": 0.113, "over_the_bulk's": 1.37, "over_the_bare_film's": 0.73, "quanta_with_the_chemical_potential_shifted_by_eV": {"-0.2": 5.02, "-0.1": 4.2, "+0.1": 7.87, "+0.2": 7.93}, "conductivity_over_the_bulk's_if_all_states_had_one_lifetime": 0.811}}, "density_of_states_at_the_chemical_potential_per_eV_and_atom_of_the_conductor": 0.154, "the_bulk's_density_of_states": 0.0679, "mean_of_the_two_faces'_work_functions_eV": 4.5, "adsorption_energy_eV_per_atom": -0.62}, "PBEsol": {"lengths_scaled_by": 0.9975, "ballistic_conductance_along": {"[1-1-1]": {"in_quanta_of_2e2_over_h_per_nm_of_width": 7.37, "per_area_of_the_cross_section_per_fOhm_m2": 0.194, "the_bulk's_per_fOhm_m2": 0.156, "over_the_bulk's": 1.25, "over_the_bare_film's": 0.815, "quanta_with_the_chemical_potential_shifted_by_eV": {"-0.2": 6.01, "-0.1": 6.01, "+0.1": 8.28, "+0.2": 8.61}, "conductivity_over_the_bulk's_if_all_states_had_one_lifetime": 0.857}, "[1-10]": {"in_quanta_of_2e2_over_h_per_nm_of_width": 6.66, "per_area_of_the_cross_section_per_fOhm_m2": 0.176, "the_bulk's_per_fOhm_m2": 0.122, "over_the_bulk's": 1.44, "over_the_bare_film's": 0.72, "quanta_with_the_chemical_potential_shifted_by_eV": {"-0.2": 5.86, "-0.1": 4.96, "+0.1": 8.17, "+0.2": 8.45}, "conductivity_over_the_bulk's_if_all_states_had_one_lifetime": 0.903}}, "density_of_states_at_the_chemical_potential_per_eV_and_atom_of_the_conductor": 0.167, "the_bulk's_density_of_states": 0.0801, "mean_of_the_two_faces'_work_functions_eV": 4.6, "adsorption_energy_eV_per_atom": -0.63}, "RPBE": {"lengths_scaled_by": 1.0085, "ballistic_conductance_along": {"[1-1-1]": {"in_quanta_of_2e2_over_h_per_nm_of_width": 6.97, "per_area_of_the_cross_section_per_fOhm_m2": 0.182, "the_bulk's_per_fOhm_m2": 0.145, "over_the_bulk's": 1.25, "over_the_bare_film's": 0.819, "quanta_with_the_chemical_potential_shifted_by_eV": {"-0.2": 5.77, "-0.1": 5.64, "+0.1": 7.93, "+0.2": 8.15}, "conductivity_over_the_bulk's_if_all_states_had_one_lifetime": 0.849}, "[1-10]": {"in_quanta_of_2e2_over_h_per_nm_of_width": 6.15, "per_area_of_the_cross_section_per_fOhm_m2": 0.16, "the_bulk's_per_fOhm_m2": 0.116, "over_the_bulk's": 1.39, "over_the_bare_film's": 0.736, "quanta_with_the_chemical_potential_shifted_by_eV": {"-0.2": 5.7, "-0.1": 4.64, "+0.1": 7.83, "+0.2": 7.95}, "conductivity_over_the_bulk's_if_all_states_had_one_lifetime": 0.853}}, "density_of_states_at_the_chemical_potential_per_eV_and_atom_of_the_conductor": 0.17, "the_bulk's_density_of_states": 0.0802, "mean_of_the_two_faces'_work_functions_eV": 4.39, "adsorption_energy_eV_per_atom": -0.2}}, "agreement_on_the_conductance_per_area": {"[1-1-1]": {"range_across_methods_as_percent_of_their_mean": 10, "it_is": "above the bulk's in every method"}, "[1-10]": {"range_across_methods_as_percent_of_their_mean": 13, "it_is": "above the bulk's in every method"}}, "inside_the_film": {"about": "In r²SCAN. The shares of the conductance along [1-1-1] weigh each state by its projections on the atoms' spheres, which favour d orbitals.", "layers": 13, "spacings_of_the_top_layers_in_the_bulk_and_here_A": [[2.265, 2.218], [2.265, 2.274], [2.265, 2.265]], "the_cover": {"atoms_per_nm2": 5.6, "height_over_the_conductor's_highest_atom_A": 0.93, "bonds_within_1.25_times_its_shortest_A": {"Si": [1.72, 1.72]}, "percent_of_the_conductance": 2.6}, "percent_of_the_conductance_by_layer_from_the_top": [["MoSi2", 14.4], ["MoSi2", 4.8], ["MoSi2", 4.2], ["MoSi2", 4.2], ["MoSi2", 3.9], ["MoSi2", 4.2], ["MoSi2", 4.4], ["MoSi2", 4.4], ["MoSi2", 4.8], ["MoSi2", 5.1], ["MoSi2", 5.5], ["MoSi2", 6.2], ["MoSi2", 31.3]], "surface_states": {"about": "States with over three quarters of their weight within 5 Å of the outermost atoms. We haven't tested which of them are topological.", "percent_of_the_conductance": 47, "percent_of_the_atoms_that_lie_there": 40}}, "structure_in_r²SCAN": {"repeat_A": [[4.5187, 0.0, 0.0], [2.2478, 3.9199, 0.0]], "currents'_directions": {"[1-1-1]": [1.0, 0.0, 0.0], "[1-10]": [0.501, -0.865, 0.0]}, "atoms_A": [["Si", 4.478, 2.6, 7.526], ["Si", 2.275, 1.324, 7.526], ["Mo", -0.007, 0.002, 7.608], ["Si", 1.105, 0.646, 9.759], ["Si", 5.648, 3.278, 9.759], ["Mo", 3.377, 1.962, 9.803], ["Si", 4.496, 2.611, 12.042], ["Si", 2.257, 1.314, 12.042], ["Mo", -0.007, 0.002, 12.051], ["Si", 1.11, 0.649, 14.306], ["Si", 5.643, 3.275, 14.306], ["Mo", 3.377, 1.962, 14.313], ["Si", 4.492, 2.608, 16.573], ["Si", 2.261, 1.316, 16.573], ["Mo", -0.007, 0.002, 16.577], ["Si", 1.108, 0.648, 18.839], ["Si", 5.645, 3.276, 18.839], ["Mo", 3.377, 1.962, 18.842], ["Si", 4.491, 2.608, 21.104], ["Si", 2.262, 1.317, 21.104], ["Mo", -0.007, 0.002, 21.108], ["Si", 1.108, 0.648, 23.37], ["Si", 5.646, 3.277, 23.37], ["Mo", 3.377, 1.962, 23.376], ["Si", 4.491, 2.608, 25.635], ["Si", 2.262, 1.317, 25.635], ["Mo", -0.007, 0.002, 25.643], ["Si", 1.108, 0.648, 27.9], ["Si", 5.645, 3.276, 27.9], ["Mo", 3.377, 1.962, 27.91], ["Si", 4.492, 2.61, 30.163], ["Si", 2.261, 1.314, 30.163], ["Mo", -0.007, 0.002, 30.178], ["Si", 1.113, 0.649, 32.441], ["Si", 5.641, 3.276, 32.441], ["Mo", 3.377, 1.962, 32.443], ["Si", 4.394, 2.713, 34.687], ["Si", 2.36, 1.212, 34.687], ["Mo", -0.007, 0.002, 34.607], ["N", 1.117, 1.962, 35.619]]}, "run_times": ["r²SCAN relaxation of a bulk crystal, in VASP, 2 runs (3 atoms): 66 to 120 s each on 16 vCPUs (AMD EPYC).", "r²SCAN bands of a bulk crystal, in VASP (3 atoms): 1,870 s on 32 vCPUs (AMD EPYC).", "PBEsol relaxation of a bulk crystal, in VASP, 2 runs (3 atoms): 22 to 82 s each on 16 vCPUs (AMD EPYC).", "PBEsol bands of a bulk crystal, in VASP (3 atoms): 636 s on 32 vCPUs (AMD EPYC).", "RPBE relaxation of a bulk crystal, in VASP, 2 runs (3 atoms): 21 to 88 s each on 16 vCPUs (AMD EPYC).", "RPBE bands of a bulk crystal, in VASP (3 atoms): 575 s on 32 vCPUs (AMD EPYC).", "PBEsol relaxation of a film, in VASP, 10 runs (39 to 40 atoms): 402 to 8,458 s each on 32 vCPUs (AMD EPYC, Intel Xeon).", "r²SCAN relaxation of a film, in VASP, 3 runs (39 to 40 atoms): 6,202 to 10,307 s each on 32 vCPUs (AMD EPYC, Intel Xeon).", "r²SCAN single point of a film, in VASP, 7 runs (39 to 40 atoms): 857 to 12,212 s each on 32 vCPUs (AMD EPYC, Intel Xeon).", "r²SCAN bands of a film, in VASP, 2 runs (39 to 40 atoms): 17,538 to 45,554 s each on 32 vCPUs (AMD EPYC, Intel Xeon).", "r²SCAN single point of a bulk crystal, in VASP (3 atoms): 159 s on 16 vCPUs (Intel Xeon).", "PBEsol bands of a film, in VASP, 2 runs (39 to 40 atoms): 7,313 to 8,519 s each on 32 vCPUs (AMD EPYC, Intel Xeon).", "PBEsol single point of a bulk crystal, in VASP (3 atoms): 127 s on 16 vCPUs (AMD EPYC).", "RPBE bands of a film, in VASP, 2 runs (39 to 40 atoms): 8,435 to 8,714 s each on 32 vCPUs (AMD EPYC, Intel Xeon).", "RPBE single point of a bulk crystal, in VASP (3 atoms): 90 s on 16 vCPUs (Intel Xeon).", "r²SCAN relaxation of a molecule, in VASP, 2 runs (2 atoms): 21 to 35 s each on 16 vCPUs (AMD EPYC).", "r²SCAN single point of a molecule, in VASP (2 atoms): 20 s on 16 vCPUs (AMD EPYC).", "PBEsol single point of a film, in VASP (39 atoms): 759 s on 32 vCPUs (AMD EPYC).", "PBEsol relaxation of a molecule, in VASP, 2 runs (2 atoms): 8 to 25 s each on 16 vCPUs (AMD EPYC, Intel Xeon).", "PBEsol single point of a molecule, in VASP (2 atoms): 11 s on 16 vCPUs (AMD EPYC).", "RPBE single point of a film, in VASP (39 atoms): 849 s on 32 vCPUs (Intel Xeon).", "RPBE relaxation of a molecule, in VASP, 2 runs (2 atoms): 7 to 18 s each on 16 vCPUs (AMD EPYC, Intel Xeon).", "RPBE single point of a molecule, in VASP (2 atoms): 19 s on 16 vCPUs (AMD EPYC)."]}